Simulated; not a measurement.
{"step": "Si3H8* → SiH3SiH2* + SiH3*", "covered_by": "(EtCp)*, 3 in the cell, or 1.9 a nm²", "abbreviations": {"EtCp": "ethylcyclopentadienyl, C7H9"}, "face": "NiSi(111)", "about": "Part of a network of reactions for the thermal atomic layer deposition of NiSi on itself. The slab was cut from the crystal at rev-vdW-DF2's lattice (a = 5.156, b = 3.364, c = 5.600 Å), and is 8.2 Å thick, with its lowest 57% of atoms held and Ni and Si outermost. In rev-vdW-DF2 it had the lowest surface energy, by only 1 to 3%, of 39 endings of 9 low-index faces that aren't polar, each in its smallest cell, at chemical potentials midway between those of the film's equilibria with its two neighbouring solids. In rev-vdW-DF2's tests of this slab with Cl, CO and an adatom, a finer k-mesh than the energies' moved an energy of adsorption by up to 0.01 eV (0.8%), a wider cell (where the site was the same) by 0.009 eV (0.7%), and more held layers by 0.03 eV (2.3%), where the percentages are of those energies' mean size.", "method": "Plane-wave PAW DFT in our DFT code. rev-vdW-DF2 made the structures and vibrations, from starts that learned potentials proposed, and r²SCAN+rVV10, optB88-vdW and RPBE are single points on those structures. optB88-vdW is close kin to rev-vdW-DF2, so their agreement shows little. RPBE has no dispersion, so it binds large fragments too weakly, to the slab and to each other. A star marks what is adsorbed. Energies are electronic, with no zero-point energy unless they say so. PET-MAD ran with D3 dispersion. The slab is Ni56Si64, with its lowest 68 atoms held, in a cell of 1.54 nm² by 27.5 Å, with a dipole correction. Its k-mesh is 2×2 shifted for structures and 3×3 shifted for energies, which are extrapolated from a Gaussian smearing of 0.2 eV. Each energy had a search for lower electronic states. rev-vdW-DF2's also tested for a magnet, and the other methods have spin only where it found one. In a bond or a structure the slab's atoms are marked (s) and the layer's (l), and z is from the slab's highest atom under the layer alone. Atoms count as bonded within 1.22 times the sum of their covalent radii plus 0.1 Å, and hollows of different stacking aren't told apart. Wavenumbers are with the slab held still, so by the reduced mass the stretch of a bond to one of its atoms is too low, by up to about half where that atom is much the lighter. The layer is held still too, so the stretch of a heavy atom's bond to one of its light atoms can be several times too low. The layer's copies are spectators, and whatever the equation names is added to them. Every structure has that same count, which stay whole on the slab but are arranged anew, and its energy is taken against the layer alone, as its own search arranged it, which needn't be the lowest way. What is added can squeeze the spectators into the rest of a small cell, which can cost more than on a wide face at this coverage. Only a metal atom that is added, bare or in a complex, may bond to spectators, and not if one of its ligands is their like. Any other bond to one counts as another species, and so as another step. Whether such a layer would form, or last at a process's temperature, isn't tested here. Each reactant and product is at its lowest found, in a cell of its own with the whole layer. But Si3H8* was sought by landing the free molecule, so a lower form may lie behind a barrier. A path may pass through such a form, and the values still count from the given one.", "the_layer_alone_in_rev-vdW-DF2": {"copies_by_their_bonds": {"C to 1 Si (×3)": 3}}, "search": "The learned potential PET-MAD began 18 scans and 40 guesses with the bonds half made, tried tops in 96 further arrangements of the spectators, and refined the lowest. DFT tried 2 of its lowest paths, and a lower one may exist. Moves between sites, of the spectators too, are taken to be faster than the step.", "known_errors": ["Against 15 barriers of small molecules on Ru, Rh, Ir and NiAl, derived from measurements (three are those of functionals that match molecular beams, one of them RPBE), the mean absolute error was 0.41 eV (46% of the mean size) in rev-vdW-DF2, 0.50 (55%) in r²SCAN+rVV10, 0.35 (39%) in optB88-vdW and 0.16 (18%) in RPBE. On average rev-vdW-DF2 put the 7 from the gas 0.56 eV (77%) too low, the 5 splittings on the surface 0.29 eV (31%) too low and the 3 recombinations 0.28 eV (22%) too high. In rev-vdW-DF2, 29 differences between them of over 0.2 eV (0.87 on average) were 58% off, and 86% had the right sign. So rev-vdW-DF2 missed our pass mark (0.2 eV and 25%, with differences under 50% off and 85% right in sign). RPBE met it. Trends between faces are barely tested. No measured case had a halogen, a precursor or a large ligand, or was on Mo or a silicide.", "That check is of clean faces. Among spectators only two values were checked, water's binding among O on Ru and CO's barrier to burning among O on Rh (with 0.44 of a layer, against the measured 0.5), and the mean absolute error was 0.18 eV (20% of the mean size) in rev-vdW-DF2, 0.33 (37%) in r²SCAN+rVV10, 0.18 (21%) in optB88-vdW and 0.27 (30%) in RPBE. These are too few for a pass.", "A lower arrangement may exist. A fragment that is no step's reactant has seldom had such a start.", "Of 161 random states and tops on covered faces, a search twice as long from another seed found one lower by over 0.1 eV for 29 (18%), by 1.12 eV at most, and only a higher one for 25. It found one for 1 of the 2 that had none.", "In 14 random cases with no spin in the narrower cells, VASP's r²SCAN+rVV10 gave the saddles' heights over their two ends within 0.008 eV of this program's on average (1.0% of their mean size), and 0.04 eV at worst."], "outcome": "The top is a saddle that was converged on DFT's forces, with a negative curvature along its mode. DFT relaxations from its two sides gave the structures before and after it. Those could stop at 0.05 eV/Å, so either may be a shelf and no true minimum. The Si–Si distance is already 3.06 Å in the minimum before this saddle, which is past what counts as a bond. ", "top_above_the_reactants_eV": {"covered": {"rev-vdW-DF2": 0.67, "r²SCAN+rVV10": 0.78, "optB88-vdW": 0.69, "RPBE": 0.6, "range": "0.18 eV, 26% of their mean size (0.11 eV without RPBE)"}}, "top_above_the_free_molecule_eV": {"covered": {"rev-vdW-DF2": 0.04, "r²SCAN+rVV10": -0.01, "optB88-vdW": 0.06, "RPBE": 1.39, "range": "1.40 eV, 373% of their mean size (0.07 eV without RPBE)", "signs": "too near zero to tell"}, "clean": {"rev-vdW-DF2": -0.07, "r²SCAN+rVV10": -0.25, "optB88-vdW": 0.14, "RPBE": 1.15}}, "top_above_the_products_eV": {"covered": {"rev-vdW-DF2": 2.09, "r²SCAN+rVV10": 2.2, "optB88-vdW": 2.28, "RPBE": 2.34, "range": "0.25 eV, 11% of their mean size (0.19 eV without RPBE)"}, "clean": {"rev-vdW-DF2": 1.95, "r²SCAN+rVV10": 1.98, "optB88-vdW": 2.23, "RPBE": 2.26}}, "reaction_energy_eV": {"covered": {"rev-vdW-DF2": -1.42, "r²SCAN+rVV10": -1.42, "optB88-vdW": -1.59, "RPBE": -1.74, "range": "0.32 eV, 21% of their mean size (0.17 eV without RPBE)", "signs": "agree"}}, "rise_of_the_top_from_the_clean_face_eV": {"rev-vdW-DF2": 0.11, "r²SCAN+rVV10": 0.24, "optB88-vdW": -0.08, "RPBE": 0.24, "range": "0.32 eV, 191% of their mean size (0.32 eV without RPBE)", "signs": "differ"}, "entrance": "PET-MAD pressed the molecule through the layer onto the slab and lifted it off in several ways, and DFT relaxed only the highest point of the lowest one or two, with the height of its centre held and springs that keep its bonds from stretching far, which can raise it. A point whose layer then moved by over 0.8 Å is passed over, so the easiest way in may be lower. It lay 6.7 Å from the slab, and at -0.12 eV against the free molecule in rev-vdW-DF2. So no clear barrier over the gas was seen, but the potential may hide one further in. The layer moved by up to 0.8 Å in that relaxation, so a point further in may lie higher.", "rates": {"about": "By transition-state theory, at kT/h over the highest in free energy of the top and the two sides, with no tunnelling, diffusion or count of equivalent paths. Where two fragments meet, a constant is per site, and is to be multiplied by both coverages. The adsorbate's atoms vibrate harmonically on a rigid slab, with imaginary modes and those under 50 cm⁻¹ raised to that, which understates the entropy of what is loosely bound. They leave out the layer's own vibrations and the entropy of its arrangements.", "°C": [200, 300, 400], "forward": {"rev-vdW-DF2_zero_point_change_to_the_top_eV": 0.0, "rev-vdW-DF2_prefactor_over_the_top_at_300_°C_per_s": "1.1e+12", "log10_rate_constant_per_s": {"rev-vdW-DF2": [4.8, 6.1, 7.0], "r²SCAN+rVV10": [3.7, 5.2, 6.2], "optB88-vdW": [4.7, 6.0, 6.9], "RPBE": [5.6, 6.7, 7.5], "range": [1.9, 1.5, 1.3], "range_without_RPBE": [1.1, 0.9, 0.8]}}, "backward": {"rev-vdW-DF2_zero_point_change_to_the_top_eV": -0.05, "rev-vdW-DF2_prefactor_over_the_top_at_300_°C_per_s": "7.7e+11", "log10_rate_constant_per_s": {"rev-vdW-DF2": [-9.8, -6.0, -3.4], "r²SCAN+rVV10": [-11.0, -7.0, -4.2], "optB88-vdW": [-11.9, -7.7, -4.8], "RPBE": [-12.5, -8.3, -5.3], "range": [2.7, 2.3, 1.9], "range_without_RPBE": [2.1, 1.7, 1.4]}}, "from_the_gas": {"about": "Of an ideal gas that is trapped at every collision, and then either leaves or takes this step, on 15 sites a nm². It assumes a free way to where the path begins, which may be a ready hole in the layer, so the real chance may be orders of magnitude lower.", "collisions_per_site_and_s_at_10_Pa": [8400.0, 7600.0, 7000.0], "log10_chance_per_collision_if_the_way_in_is_free": {"rev-vdW-DF2": [-6.0, -5.9, -5.8], "r²SCAN+rVV10": [-5.5, -5.5, -5.4], "optB88-vdW": [-6.2, -6.0, -5.9], "RPBE": [-20.4, -17.7, -15.9], "range": [14.9, 12.2, 10.5], "range_without_RPBE": [0.7, 0.5, 0.5]}}}, "in_rev-vdW-DF2": {"apart": {"Si3H8*": "Si to 1 Ni and 1 Si; H to 1 Si; H to 1 Ni", "SiH3SiH2*": "Si to 1 Si", "SiH3*": "Si to 1 Si"}, "along_the_path": {"before": {"eV_against_the_top_on_the_structures_mesh": 0.0, "parting_Si1–Si5_Å": 3.06, "bonded": "Si to 1 Si; Si to 1 Ni and 1 Si; H to 1 Si; H to 1 Ni"}, "top": {"eV_against_the_top_on_the_structures_mesh": 0.0, "parting_Si1–Si5_Å": 3.15, "bonded": "Si to 1 Si; Si to 1 Ni and 1 Si; H to 1 Si; H to 1 Ni"}, "after": {"eV_against_the_top_on_the_structures_mesh": -0.53, "parting_Si1–Si5_Å": 3.66, "bonded": "Si to 1 Ni and 1 Si (×2); H to 1 Ni"}}, "at_the_top": {"bonds_to_the_slab_Å": {"Si1–Si(s)": [2.39], "Si5–Ni(s)": [2.46], "Si5–Si(s)": [2.68], "H6–Si(s)": [1.67], "H7–Ni(s)": [1.59]}, "own_bonds_Å": {"Si1–H2": 1.51, "Si1–H3": 1.5, "Si1–H4": 1.5, "Si5–H6": 1.71, "Si5–H7": 1.7, "Si5–Si8": 2.41, "Si8–H9": 1.5, "Si8–H10": 1.5, "Si8–H11": 1.5}, "bader_charge_e": -0.55, "bader_charges_e": {"Si1": 1.91, "Si5": 0.69, "Si8": 1.87}, "work_function_eV": {"the_layer_alone": 3.83, "with_it": 4.09}, "wavenumbers_cm-1": "44 64 72 104 110 128 152 206 264 361 384 399 433 465 495 516 537 811 819 853 903 915 947 1129 1167 1325 1452 2061 2076 2096 2099 2118 2128", "to_the_nearest_spectators_Å": ["H10–H(l) 2.16", "Si1–H(l) 2.88", "Si1–H(l) 2.89"], "structure_Å": "Si1 0.00 0.00 2.07; H2 0.98 0.31 3.18; H3 -0.72 -1.28 2.36; H4 -1.07 1.04 2.20; Si5 2.21 -2.24 2.01; H6 3.48 -1.19 1.56; H7 2.90 -3.65 1.35; Si8 3.70 -3.06 3.71; H9 3.06 -4.26 4.34; H10 5.06 -3.46 3.23; H11 3.88 -2.03 4.78; Si(s) 0.81 0.25 -0.17; Ni(s) 2.43 -3.40 -0.15; Si(s) 3.75 -1.50 -0.06; H(l) 6.53 -4.54 2.07; H(l) -2.77 -0.40 2.72; H(l) -0.30 2.69 3.10"}}, "notes": ["Some of the clean face's values are from a cell of another width.", "In RPBE the reactant lies above the free molecule at this structure, so barriers and rates from that state mean little there."], "doubts": ["Some of these results are doubtful; see the notes after them."], "notes_on_the_results": {"doubts": ["On a rigid slab the saddle has no imaginary mode, so its lowest one is left out of the rates."]}, "run_times": ["a search for a fragment's layers with the learned potential PET-MAD (200 atoms): 2,948 s on 16 vCPUs (AMD EPYC).", "anneals by molecular dynamics, and relaxations with a learned potential, and not DFT (168 atoms): 89 s on one shared H100.", "relaxations with a learned potential, and not DFT (168 atoms): 2 s on one shared H100.", "rev-vdW-DF2 relaxation of a slab in our DFT code, 4 runs (168 atoms): 301 to 651 s each on 16 vCPUs (AMD EPYC).", "rev-vdW-DF2 single point on a slab in our DFT code, with a search for lower electronic states, 3 runs (168 to 179 atoms): 46 to 877 s each on 16 vCPUs (AMD EPYC).", "a search for a fragment's poses with the learned potential PET-MAD (131 atoms): 1,126 s on 16 vCPUs (AMD EPYC).", "a search for a step's saddles with the learned potential PET-MAD, 2 runs (131 to 179 atoms): 5,550 to 7,601 s each on 16 vCPUs (AMD EPYC, Intel Xeon).", "a search for a fragment's poses among spectators with the learned potential PET-MAD (179 atoms): 2,167 s on 16 vCPUs (Intel Xeon).", "rev-vdW-DF2 search for a saddle and its ends in our DFT code, with the learned potential PET-MAD choosing the steps, 3 runs (179 atoms): 702 to 4,473 s each on 16 vCPUs (AMD EPYC).", "r²SCAN+rVV10 single point on a slab in our DFT code, with a search for lower electronic states, 2 runs (168 to 179 atoms): 475 to 881 s each on 16 vCPUs (AMD EPYC, Intel Xeon).", "optB88-vdW single point on a slab in our DFT code, with a search for lower electronic states, 2 runs (168 to 179 atoms): 117 to 131 s each on 16 vCPUs (AMD EPYC).", "RPBE single point on a slab in our DFT code, with a search for lower electronic states, 2 runs (168 to 179 atoms): 120 to 199 s each on 16 vCPUs (AMD EPYC, Intel Xeon).", "rev-vdW-DF2 force constants of an adsorbate by finite differences in our DFT code, 2 runs (179 atoms): 678 to 999 s each on 16 vCPUs (AMD EPYC)."]}